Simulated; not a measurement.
{"formula": "Bi2O2S", "space_group": "I4/mmm", "property": "surface energy and band edges", "of": {"face": "(0 0 1)", "termination": "half a plane of S, with Bi at 1.73 Å beneath it as cut"}, "method": {"name": "r²SCAN on a slab", "program": "dft"}, "notes": ["The cut leaves half of one plane on each side, and a face that ends in a whole plane can have very different values.", "The cut breaks 27.1 Bi–S (3.22 Å) bonds per nm², for the two new faces together.", "The slab is bare and stoichiometric. A learned potential (PET-OMat) chose its cut and starting positions, from which r²SCAN relaxed it.", "The values leave out spin–orbit coupling.", "The remaining notes are on the crystal's structure and ground state.", "Without spin–orbit coupling, the gap in r²SCAN of a compound of Pb, Bi or Po can be far wider than the real one, as it is in PbTe and Bi₂Te₃.", "With spin–orbit coupling a gap in r²SCAN is usually too narrow, so it needn't be nearer the real one than the gap without."], "caution": "Some of these results are doubtful; see the notes after them.", "values": {"surface_energy_J_per_m2": null, "ionisation_energy_eV": null, "electron_affinity_eV": null}, "structure": {"cell": {"a": 3.839, "c": 12.029}, "sites": [["Bi", "4e", 0, 0, 0.356], ["O", "4d", 0, 0.5, 0.25], ["S", "2a", 0, 0, 0]], "relaxed_in": "r²SCAN", "starting_structure": "a calculated one from the Alexandria database", "slab": {"atoms": 30, "thickness_A": 18.0, "surface_cell": {"a": 3.84, "b": 7.68, "gamma": 90.0}}}, "ground_state": {"method": "r²SCAN", "program": "dft", "energy_above_hull_meV_per_atom": 0, "magnetic_order": "none"}, "notes_on_the_results": {"notes": ["More than 3.5 Å below the face, neighbouring atoms move 0.5 Å against each other as the slab relaxes, so it may no longer be a piece of this crystal. So its figures are unreliable, and none is given as a value."], "on_the_method": {"known_error": "None applies, since it gives no value."}}, "run_times": {"this_property": ["The learned potential PET-OMat, first guess at the structure, which DFT may not use (5 atoms): 7 s on 4 vCPUs (AMD EPYC).", "The learned potential PET-OMat, screening and relaxations of candidate slabs, 3 runs (at most 128 atoms): from 39 s (1 face) to 3.3 min (12 faces) on 16 vCPUs (AMD EPYC), summing to 4.8 min.", "r²SCAN relaxation in a fixed cell, 5 runs (cell with vacuum): from 16 s (20 atoms, 15 k-points, 8 steps) to 44 s (30 atoms, 10 k-points, 18 steps) on 16 vCPUs (AMD EPYC), summing to 2.5 min.", "r²SCAN single point, 4 runs (cell with vacuum): from 12 s (30 atoms, 18 k-points) to 24 s (40 atoms, 18 k-points) on 16 vCPUs, summing to 67 s.", "r²SCAN single point, 6 runs: from 6 s (5 atoms, 162 k-points) to 31 s (30 atoms, 8 k-points, cell with vacuum) on 4 vCPUs (AMD EPYC), summing to 98 s.", "r²SCAN single point with band energies, 2 runs (cell with vacuum): 30 s (30 atoms, 36 k-points, bands at 32 k-points) and 42 s (40 atoms, 18 k-points, bands at 35 k-points) on 16 vCPUs (AMD EPYC).", "r²SCAN single point with band energies, 2 runs (5 atoms, bands at 1 k-point): 4 s (72 k-points) and 6 s (147 k-points) on 4 vCPUs (AMD EPYC).", "HSE06 single point with band energies (5 atoms, 147 k-points, bands at 6 k-points): 11 s on 16 vCPUs (AMD EPYC).", "HSE06 single point, 2 runs (8 k-points, cell with vacuum): 27 s (20 atoms) and 61 s (30 atoms) on 16 vCPUs (AMD EPYC).", "Together these used 3.1 vCPU-hours.", "These runs were for 3 cuts of its faces together."]}}